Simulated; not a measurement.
{"formula": "AuGaGe", "space_group": "P6_3mc", "property": "optical response and colour of a metal", "method": {"name": "r²SCAN", "program": "dft", "known_error": "In our tests on 21 metals, its reflectance near 633 nm missed the measured one by 4 percentage points in the median, but by 19 to 28 in copper, TiN and AuAl₂, and in an earlier test by 38 in VN."}, "notes": ["The spectrum is that of independent particles, without local fields or spin–orbit coupling. The free electrons' damping isn't calculated, but taken as 0.1 eV. The transitions between bands are smeared by 0.1 eV, and their lifetimes, which would smooth peaks and dips, are left out.", "A reflectance is a flat surface's at normal incidence, and the colour is that of its mirror reflection in daylight. They and ε are means over polarisations. The film is free-standing and has that mean ε, and the sunlight is AM1.5G. The sphere is far smaller than the wavelength, and a value for a range is a mean over photon energy. The dip is the lowest clear local minimum from 390 to 750 nm, and its place is only rough.", "r²SCAN puts the filled d bands of Au too high, so any transitions from them begin too low, in a true metal by some tenths of an eV.", "The lowest plasmon is taken as the first energy at which ε₁ rises through zero with an ε₂ under 2, or under 5 if that zero is sharp. The strongest peak of energy loss can lie far higher. Over 8 eV ε₁ often grazes zero, so the plasmon can be many eV wide, and another zero could have counted. Its energy hasn't been tested against measurement."], "values": {"unscreened_plasma_energy_of_free_electrons_eV": 4.52, "least_unscreened_plasma_energy_over_polarisations_eV": 3.32, "polarisation_of_plasmon_and_onset": "across c", "lowest_plasmon_eV": 13.92, "interband_onset_eV": null, "reflectance_percent": {"450 nm": 59, "550 nm": 51, "633 nm": 44, "650 nm": 44}, "permittivity_at_633_nm": {"ε1": 9.1, "ε2": 16}, "dip_in_reflectance": {"wavelength_nm": 670, "reflectance_percent": 43}, "interband_ε2": {"0.5 eV": 39, "0.75 eV": 37, "1 eV": 26, "1.25 eV": 21, "1.5 eV": 15, "2 eV": 16, "3 eV": 17, "5 eV": 6.1}, "colour_CIELAB": {"L*": 76, "a*": -2, "b*": -7, "C*": 8}, "sunlight_absorbed_by_an_opaque_piece_percent": 45, "daylight_through_a_10_nm_film_percent": 21, "width_of_hyperbolic_range_eV": 0.0, "absorption_of_a_small_sphere_in_water_um2_per_um3": {"400 to 700 nm": 11, "700 to 1350 nm": 6.8}, "mean_interband_ε2_from_800_to_2500_nm": 27}, "structure": {"cell": {"a": 4.406, "c": 7.471}, "sites": [["Au", "2a", 0, 0, 0], ["Ga", "2b", "1/3", "2/3", 0.0893], ["Ge", "2b", "1/3", "2/3", 0.4214]], "relaxed_in": "r²SCAN", "starting_structure": "a calculated one from the Alexandria database"}, "ground_state": {"method": "r²SCAN", "program": "dft", "energy_above_hull_meV_per_atom": 93, "magnetic_order": "none"}, "notes_on_the_results": {"notes": ["The free electrons' plasma energy is 4.52 eV (5.0 across c and 3.3 along c). The plasmon is given for light polarised across c, where the crystal conducts best. That polarisation's ε₁ first rises through zero at 1.65 eV, but with an ε₂ of 16 that is too damped to count as a plasmon. The lowest zero that is sharp, or has little loss, is the plasmon at 13.92 eV.", "Up to 8 eV, the mean ε₂ of the transitions between bands has a local peak of 26 at 2.6 eV. For light polarised across c, the ε₂ of the transitions between bands is already over 1 at 0.3 eV, the lowest energy that is looked at, so no onset is given. A clear window, in which it stays under 1 just above the plasmon, is looked for only where the plasmon lies under 5 eV.", "At 633 nm, depending on the polarisation, it reflects 47% across c and 39% along c, a contrast of 8 points.", "Between 0.5 and 5 eV, a small sphere of it in water absorbs with its most prominent peak at 1.64 eV, where its cross-section for each volume is 9.5 μm² per μm³ and ε is −0.24 + 16i for the polarisation that absorbs most. By 5 eV that cross-section has risen further, to 77. The sphere's plasmon needs ε₁ near −3.5 and a small ε₂.", "From 0.70 eV to 1.64 eV, ε₁ is negative for one polarisation and positive for another, and that is the widest of several such stretches. But to count as hyperbolic it has to be larger in size than ε₂ in both, and no such range is 0.05 eV wide. Within that stretch it comes nearest at 1.41 eV, where ε is −6.4 + 21i across c and 3.9 + 12i along c."]}, "run_times": {"this_property": ["r²SCAN single point with independent-particle optics (6 atoms, 600 k-points, 84 bands, k·p interpolation between the k-points): 36 s on 4 vCPUs (AMD EPYC)."]}}